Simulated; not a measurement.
{"formula": "La3In3Ga", "space_group": "C2/m", "property": "orbital make-up of the electronic states", "method": {"name": "r²SCAN, with Löwdin's projections of the states", "program": "our DFT code", "known_error": "In our tests on 61 crystals, our DFT code and VASP agreed within 0.05 eV on a centre and 1 point on a share nine times in ten, but another choice of orbitals often changes a share by 10 to 60% of itself, and typically moves a centre by 0.1 eV, or by 0.3 for an early metal's d and 0.7 for a metal's p."}, "notes": ["Our DFT code projects the states on free atoms' orbitals, made orthogonal by Löwdin's method, and our own script averages over energy, so counts and shares are approximate.", "A shell's centre is the mean energy of the middle 80% of its filled states, over all its element's atoms, and its marks are the means around their 10% and 90% points. Its count includes its share of the bonds, so a formally empty shell has one too.", "Energies are from the Fermi level, and states are counted down to −12 eV, or −17 for La 5d, In 5s, In 5p, Ga 4s and Ga 4p. A shell may have gaps between its marks, so its centre is a mean and needn't be a level. Weight in a distant band can pull a mark far out, and the centre too.", "Densities of states are of both spins, and are converged to about 5%, except beside narrow peaks and in dips. Those at the Fermi level are averaged over about 0.1 eV, so beside a steep edge they take in its tail.", "The rest of the states lies in shells that aren't named, such as most elements' outer s, or in no orbital, as between the atoms. Most metals' empty p shells aren't projected on, so their neighbours' counts and shares take in part of that weight.", "The d shell of La is wide enough to take in part of the neighbours' states, so its weight in the filled states and at the Fermi level can be too high.", "The f shell of La is empty in the free atom, so its count is mixed in from other states, and its weight in the filled states and at the Fermi level depends much on the projection.", "These states are calculated without spin–orbit coupling, which would split In 5p.", "The remaining notes are on the crystal's structure and ground state.", "r²SCAN can give a metal moments that are too large, or that the real one lacks, and can choose the wrong order."], "caution": "The crystal's structure or ground state is in some doubt; see the notes after the results.", "structure": {"cell": {"a": 11.977, "b": 4.663, "c": 15.739, "beta": 108.41}, "sites": [["La", "4i", 0.0166, 0, 0.384], ["La", "4i", 0.1071, 0, 0.9217], ["La", "4i", 0.2372, 0, 0.2316], ["In", "4i", 0.3424, 0, 0.4598], ["In", "4i", 0.3915, 0, 0.923], ["In", "4i", 0.4794, 0, 0.7674], ["Ga", "4i", 0.2758, 0, 0.6197]], "relaxed_in": "r²SCAN", "starting_structure": "a calculated one from the Alexandria database"}, "values": {"filled_shells": {"La 5d": {"electrons_per_atom": 2.1, "centre_eV": -1.45, "lower_mark_eV": -5.3, "upper_mark_eV": -0.2}, "La 4f": {"electrons_per_atom": 0.1, "centre_eV": -1.02, "lower_mark_eV": -3.6, "upper_mark_eV": -0.2}, "In 5s": {"electrons_per_atom": 1.1, "centre_eV": -5.32, "lower_mark_eV": -7.4, "upper_mark_eV": -2.7}, "In 5p": {"electrons_per_atom": 2.1, "centre_eV": -1.68, "lower_mark_eV": -5.4, "upper_mark_eV": -0.4}, "Ga 4s": {"electrons_per_atom": 1.1, "centre_eV": -6.34, "lower_mark_eV": -8.4, "upper_mark_eV": -3.0}, "Ga 4p": {"electrons_per_atom": 2.2, "centre_eV": -2.46, "lower_mark_eV": -6.1, "upper_mark_eV": -0.7}}, "states_at_the_fermi_level_per_eV_per_atom": 0.69, "mean_states_per_eV_per_atom_in_ranges_from_the_fermi_level": {"−1.5 to 0 eV": 0.84, "−0.3 to 0 eV": 0.76, "0 to 0.3 eV": 0.59, "0 to 1.5 eV": 0.75}, "shares_at_the_fermi_level_percent": {"La 5d": 64, "In 5p": 21, "La 4f": 5, "Ga 4p": 4, "In 5s": 1, "the rest": 4}, "states_at_the_fermi_level_per_eV_per_atom_of_its_element": {"La 5d": 1.04, "La 4f": 0.075, "In 5s": 0.021, "In 5p": 0.35, "Ga 4s": 0.023, "Ga 4p": 0.17}}, "ground_state": {"method": "r²SCAN", "program": "our DFT code", "energy_above_hull_meV_per_atom": 45, "magnetic_order": "antiferromagnetic", "kind_of_order_is_decided_in_this_method": false}, "notes_on_the_results": {"notes": ["Within 1.5 eV of the Fermi level the density of states, per eV and atom and averaged over about 0.1 eV, is highest (1.45) at the upper end of that range. Within 1.5 eV of the Fermi level it is lowest (0.56) at +0.20 eV.", "The remaining notes are on the crystal's structure and ground state.", "The magnetic order is undecided, since the lowest states are too close to rank with confidence."]}, "run_times": {"this_property": ["Our DFT code, r²SCAN single point with density of states, 2 runs (28 atoms, 192 k-points, 675-point k-mesh for the density of states, spin-polarised): 25 to 43 min each on 16 vCPUs (AMD EPYC)."]}}